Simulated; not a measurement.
{"formula": "HgCdS2", "space_group": "Pnma", "property": "spin–orbit splittings at the band edges", "method": {"name": "r²SCAN with spin–orbit coupling", "program": "dft", "known_error": "In our tests on 11 semiconductors with no atom heavier than tellurium, r²SCAN's split-off energies were typically 5% under the measured ones (in Carrier and Wei, arXiv:cond-mat/0403409), while its gaps are usually too narrow, and its spin splittings have had only one test against measurement (Sakano et al., arXiv:1205.3005)."}, "notes": ["The bands, and so the gap, were made self-consistent with spin–orbit coupling, with no atom moved.", "The crystal has an inversion, which with time reversal keeps every level twofold, so no band's spins are split."], "caution": "The crystal's structure or ground state is in some doubt; see the notes after the results.", "structure": {"cell": {"a": 6.691, "b": 3.868, "c": 14.867}, "sites": [["Hg", "4c", 0.192, 0.25, 0.1699], ["Cd", "4c", 0.3253, 0.25, 0.9234], ["S", "4c", 0.2058, 0.25, 0.5614], ["S", "4c", 0.3078, 0.25, 0.3278]], "relaxed_in": "r²SCAN+rVV10", "starting_structure": "a calculated one from the Alexandria database"}, "values": {"r²SCAN_gap_without_the_coupling_eV": 0.4, "r²SCAN_gap_with_the_coupling_eV": 0.39, "valence_top_at": "Γ", "conduction_bottom_at": "Γ", "valence_spin_splitting_meV": 0, "valence_spin_splitting_coefficient_α_eV_Å": 0, "conduction_spin_splitting_meV": 0, "conduction_spin_splitting_coefficient_α_eV_Å": 0}, "ground_state": {"method": "r²SCAN+rVV10", "program": "dft", "energy_above_hull_meV_per_atom": 92, "magnetic_order": "none"}, "notes_on_the_results": {"notes": ["Without the coupling, neither edge is a threefold level that lies clear of the other bands, so no split-off energy is given.", "The remaining notes are on the crystal's structure and ground state.", "Another structure of this formula, one built by analogy in space group P-4m2, lies 66 meV per atom below the crystal.", "In r²SCAN+rVV10, a gap as narrow as this crystal's is often half the real one, or less."]}, "run_times": {"this_property": ["r²SCAN single point, 2 runs (16 atoms): 21 s (24 k-points) and 47 s (112 k-points) on 4 vCPUs (Intel Xeon).", "r²SCAN single point with band energies (16 atoms, 64 k-points, bands at 94 k-points): 19 s on 16 vCPUs (Intel Xeon).", "r²SCAN single point with band energies (16 atoms, 64 k-points, bands at 4 k-points): 28 s on 4 vCPUs (Intel Xeon).", "r²SCAN+SOC single point with band energies (16 atoms, 40 k-points, with a search for the band edges over many further k-points): 34 s on 16 vCPUs (Intel Xeon).", "Together these used 21 vCPU-minutes."]}}